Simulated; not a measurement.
{"formula": "BaSn5", "space_group": "P6/mmm", "property": "relaxed structure and ground state", "method": {"name": "revPBE+D3", "program": "dft", "in_general": "The crystal is relaxed with density functional theory in a plane-wave PAW code, using revPBE+D3, with spin. That is revPBE, a GGA functional, with the D3(BJ) correction for dispersion forces. DFT starts from a learned potential's guess (PET-MAD or PET-OMat) where that lies near the starting structure, and from the starting structure too where the guess goes far. A few collinear magnetic orders are tried wherever a moment survives, and the relaxation keeps the starting symmetry unless such an order lowers it. All this is at 0 K, for perfectly ordered crystals, without zero-point energy, spin–orbit coupling or a Hubbard U."}, "values": {"volume_Å3_per_atom": 28.79, "density_g_per_cm3": 7.03, "formation_energy_eV_per_atom": -0.347, "band_gap_eV": 0.0, "magnetic_order": "none"}, "structure": {"cell": {"a": 5.34, "c": 6.995}, "sites": [["Ba", "1a", 0, 0, 0], ["Sn", "1b", 0, 0, 0.5], ["Sn", "4h", "1/3", "2/3", 0.2859]], "relaxed_in": "revPBE+D3", "starting_structure": "a calculated one from the Materials Project", "before_relaxation": {"space_group": "P6/mmm", "cell": {"a": 5.387, "c": 7.313}, "sites": [["Ba", "1a", 0, 0, 0], ["Sn", "1b", 0, 0, 0.5], ["Sn", "4h", "1/3", "2/3", 0.296]]}}, "notes_on_the_results": {"notes": ["Relaxed BaSn₅: space group P6/mmm, 6 atoms in the primitive cell, 28.79 Å³ per atom, 7.03 g/cm³", "Neighbours: Ba has 14 Sn (2 at 3.50 and 12 at 3.67 Å). Sn1 has 12 Sn at 3.43 Å and 2 Ba at 3.50 Å. Sn2 has 7 Sn (1 at 3.00, 3 at 3.08 and 3 at 3.43 Å) and 3 Ba at 3.67 Å.", "Formation energy: −0.347 eV per atom, from bcc Ba (space group Im-3m) and white Sn (space group I4_1/amd; revPBE+D3 puts this form 96 meV per atom lower than grey Sn).", "Magnetism: no moments survive from a start with parallel spins.", "Band gap (revPBE+D3): none, so it is a metal. The density of states at the Fermi level, averaged over about 0.1 eV, is 0.47 per eV per atom."]}, "run_times": {"this_calculation": ["revPBE+D3 single point, 4 runs (6 atoms): from 5 s (100 k-points, spin-polarised) to 10 s (700 k-points) on 4 vCPUs, summing to 30 s.", "revPBE+D3 relaxation, 2 runs (6 atoms): 13 s (245 k-points, 6 steps) and 16 s (700 k-points, 4 steps) on 4 vCPUs (Intel Xeon).", "revPBE+D3 single point with band energies (6 atoms, 384 k-points, bands at 114 k-points): 9 s on 4 vCPUs (AMD EPYC).", "s-dftd3, D3 dispersion energies at several volumes (6 atoms): 1 s on 4 vCPUs (AMD EPYC).", "Together these used 4.6 vCPU-minutes."]}}